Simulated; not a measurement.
{"title": "Selective deposition: Ru(tmm)(CO)₃ [tricarbonyl(trimethylenemethane)ruthenium] on a layer of the inhibitor SiMe₂(NMe₂)₂ [bis(dimethylamino)dimethylsilane] on bare TiN(100)", "layer": {"each_molecule_binds_by": "SiMe₂(NMe₂)₂ → SiC₄H₁₂N* + C₂H₆N*", "molecules_in_the_full_cell": 2, "molecules_per_nm2": 1.1, "note": "The layer is taken as given here, whether or not it would form and last at a process's temperature."}, "notation": "A star marks what is bound to the surface, and an inhibitor's group is written as its formula in square brackets.", "series": [{"series": "Selective deposition: Ru(tmm)(CO)₃ [tricarbonyl(trimethylenemethane)ruthenium] on a layer of SiMe₂(NMe₂)₂ [bis(dimethylamino)dimethylsilane] on each surface", "what_changes": "the surface"}, {"series": "Selective deposition: each precursor on a layer of SiMe₂(NMe₂)₂ [bis(dimethylamino)dimethylsilane] on bare TiN(100)", "what_changes": "the precursor"}, {"series": "Selective deposition: Ru(tmm)(CO)₃ [tricarbonyl(trimethylenemethane)ruthenium] on a layer of each inhibitor on bare TiN(100)", "what_changes": "the inhibitor"}], "method": {"slab": "The slab was cut from the bulk crystal, with 4 atomic layers. The lowest 2 are held at the bulk's places. Its pattern was then repeated in a wider cell. Learned potentials proposed the layer's packing. For this record DFT relaxed all but the 80 held atoms of the slab's 214 (Ti₈₀Si₂C₁₂H₃₆N₈₄), in a periodic cell of 13.36 by 13.36 Å at 90° (1.78 nm²) that is 27.5 Å high. Those atoms and that height are the full layer's.", "dft": "Plane-wave PAW DFT, with a cutoff of 540 eV (around which the plane waves fade out), a 2×2 mesh of k-points shifted from Γ by 0.5 and 0.5 of a step, Gaussian smearing of 0.2 eV and a dipole correction. Each gas is one molecule in a box, at the same cutoff. Structures were converged on r²SCAN+rVV10's own forces, to 0.05 eV/Å, or at worst 0.1, unless a doubt says otherwise, by our optimiser, in which a learned potential only chooses the next point. Each energy is then a single point with a search for lower electronic states, magnetic ones included. The values in optB88-vdW and rev-vdW-DF2 are such single points on r²SCAN+rVV10's structures, and not those methods' own minima or saddles.", "search": "The structures were proposed by the potential PET-MAD (PET-MAD-S 1.6, learned from r²SCAN without spin), with D3(BJ) added. For binding, the whole precursor was dropped on the layer from up to 26 starts, and the lowest were briefly annealed with the layer. A reaction's own start counts as bound too, unless the potential's way in to it has a hump that would hinder it. A lower start behind such a hump is noted, or listed as a reaction if it binds by over 1.8 eV. Each search's energies count from the lowest, in DFT, of a few forms of the layer alone, among them any lower one that it had itself made. These reactions were searched, unless a note says otherwise: the sort that is fastest on the clean face and up to two others, at the roomiest places that the layer leaves, and the likeliest of a few sorts of attack on the inhibitor. For each, the precursor was lowered into the layer from up to 26 starts, held with its bonds half made, and annealed. The lowest structures were climbed to saddles, or scanned along those bonds. Where the top was low, the precursor was also drawn back out by stages, to look for a higher point on its way in. DFT then converged the best path's top and its products, but didn't follow the path between them. A saddle has a negative curvature in DFT along the reacting bonds, and may have soft unstable motions besides. Where none was reached, the top is a structure that springs held, without the springs' energy, which can lie above or below the true saddle. Where the way in has a top too, the values are for the one whose free energy at 500 K is estimated to be higher, and each rate takes whichever is higher by its own method and temperature. A second learned potential also annealed some of the best structures, and its structure is used where DFT found that clearly lower. A lower pose or path, or another reaction altogether, may exist.", "warnings": "The optimiser's points go through the program's interface for dynamics, which can warn of a trajectory's energy whenever the search jumps to an unrelated structure. A real change of electronic state at a given structure shows against its single point, and is then listed as a doubt.", "states": "All of these are r²SCAN+rVV10's, unless a key names another method. An atom's number is its place in the cell, and a bonded neighbour is any atom within about 1.3 times the sum of the covalent radii, which at a saddle can be a mere contact. Energies count from the surface before the step, with any arriving gas far away. Atoms' moments are Hirshfeld's. The dipole is the whole cell's, and is positive where its positive end is on top. The room above a site is the mean distance to the inhibitors' nearest heavy atom from points 1.5, 3 and 4.5 Å above it, each counted up to 6 Å. Positions are those of the precursor and the atoms that hold it, with the vacuum along +z.", "rates": "Rates are by transition-state theory, from each named method's energies on r²SCAN+rVV10's structures, with a value for each temperature. The spread is the range of the methods' logarithms. rev-vdW-DF2 and optB88-vdW are close kin, so their agreement shows little. Gases are ideal, with their translation, rigid rotation, symmetry number and spin. Estimated vibrations come from a rule of ours, which turns a gas's rigid motions into soft vibrations and is fitted to calculated ones, so their prefactors are only typical ones. On 919 calculated states, most of them outside that fit, it misses the free energy's thermal part by 12% on average (about 13-fold in a rate at 280 °C), and by far more with bulky ligands, so it's shifted to match a like calculated state where there is one. For a bulky precursor that is bonded or reacting on an insulator's layer, that shift instead comes from fits of ours to how tightly its structure is held, made on about 4,000 calculated states. With each face left out in turn, they miss those states' thermal part by 5% on average (about threefold in a rate at 250 °C). They're less sure in the most crowded states, and at a top that is no saddle. On a conductor's layer the same fits are used, and are less sure, since they were made on insulators. They're corrected there by half of their mean miss on the clean face, for that precursor or else for others. Every site is taken to cover 0.2 nm², to match the calculated one, to ignore its neighbours and to trap each molecule that strikes it while it's empty. Desorption follows from that by detailed balance. “At once” marks a constant over kT/h, about 10¹³ s⁻¹, where this theory fails and no spread is given. A reaction's rate is how fast an unreacted site is converted for good, if that were its only reaction. A product can fall back until its by-product leaves, or until a further step uses it up, which is assumed to take a second. Only the time that a site spends unreacted is counted, so a rate can exceed that step's. The rate includes the wait for a molecule, so it can't exceed the collisions, and methods that all reach that limit may still differ on the barrier. Tunnelling, other conformers and a weakly bound molecule's free gliding are left out, so the spread isn't the whole error. These are single steps on an ideal face, and not rates of growth."}, "known_errors": ["This method's transition states missed our check against measurements: r²SCAN+rVV10 put 18 of 19, mostly of small molecules on silicon and metals, lower against the gas than experiments do, and was off by 0.38 eV on average (76% of their mean size, or 3.7 decades in a rate at 250 °C), and rev-vdW-DF2 by 0.30 eV (59%). A second check judged r²SCAN+rVV10's mean errors by pass marks that we fixed beforehand. Its measurements are mostly of small molecules, and its desorptions mostly of weakly bound ones, near 200 K. The 55 free-energy barriers to desorption from metals were 22% off, mostly too high, which passes, but is no better than guessing one value for all (rev-vdW-DF2 was 30% off, mostly too low, and misses). Without Au and Ag r²SCAN+rVV10's error is 32%, which would miss. The 31 on bare oxides and graphite were 18% off, which passes (rev-vdW-DF2 was 29% off, and misses). The 20 prefactors of desorption were 1.5 decades off, mostly too high, which only just passes, but is no better than guessing one value for all. The 16 free-energy barriers to a first reaction on metals were 26% off, mostly too low, which misses (rev-vdW-DF2 was 26% off, mostly too low, and misses). The 14 free-energy barriers to a layer's decomposition on metals were 51% off, mostly too high, which misses, and is no better than guessing one value for all (rev-vdW-DF2 was 50% off, and misses). The worst was four times too high, in a perfect layer that left its fragments no free site, and 3 more layers gave no value. The 10 chances that a precursor reacts at a collision were 4.2 decades off, too high in 8, which misses, and is no better than guessing one value for all (rev-vdW-DF2 was 4.0 decades off, too high in 8, and misses). About half of those references are our estimates from the dose that saturates a face, whereas the calculation is for its best site. The 12 chances that H₂ or CH₄ reacts at a collision with a metal were 1.6 decades off, too high in 12, which passes (rev-vdW-DF2 was 1.0 decades off, too high in 10, and passes). The 43 full layers' densities were 27% off, which misses. On metals the outcome was right for 42 of 43 molecules that react on heating, and 18 of 27 that leave whole, which misses. Another 5 of its slowest cases hadn't ended. No rate was checked for a precursor of Mo, Ru or Hf, on a native oxide, or for any precursor on a layer.", "The layer is one packing in a small periodic cell, on an ideal slab, and a missing molecule repeats in every cell. A real layer has a range of gaps, and boundaries and dirt, and can spread aside to make room. A co-reactant can also change it, as by hydrolysing a silane's remaining ligands. So these numbers don't say whether a real film grows. No barrier in a layer has been checked against a measurement.", "Forty cases on layers were searched again, from another seed and with twice the effort. In r²SCAN+rVV10, 76 bound states moved by 0.06 eV on average (5% of the binding), and three were lower by 0.2 to 0.9 eV. 126 reactions' tops moved by 0.15 eV (13% of their mean distance from the gas's level): 12 were lower by 0.2 to 1.3 eV, and 14 higher by 0.2 to 1.0. So the fastest rate at 250 °C moved over a hundredfold on 17 of 75 faces. Both searches share their potentials and their rules for sites, and can miss the same path.", "Outside the rates, energies are electronic ones, extrapolated to no smearing, with no zero-point, thermal or entropy terms and no spin–orbit coupling. They hold for this slab and coverage, and the slab's size wasn't varied for this case.", "These are calculated steps on ideal slabs, and no forecast of whether or where a film grows, even where the methods agree. A rule that we built on such steps called 22 of 50 published cases of selective deposition rightly (44%), where always saying “no selectivity” gets 25."], "on_the_full_layer": {"the_layer_alone": {"room_above_the_roomiest_site_Å": 3.4, "work_function_eV": 2.37, "dipole_e_Å": 0.16}, "binding": {"doubts": ["Some of these results are doubtful; see the notes after them."], "value": {"quantity": "adsorption energy of the whole precursor, which is negative where it binds", "eV": {"r²SCAN+rVV10": -0.77, "optB88-vdW": -0.85, "rev-vdW-DF2": -0.59}, "agreement": "The slab's 3 methods with dispersion agree on the sign, and span 0.26 eV, or 34% of r²SCAN+rVV10's value."}, "held_by": "bonding of its O to the face's Ti", "shortest_distances_Å": {"its O to the face's Ti": 2.33}, "height_of_its_Ru_above_the_undisturbed_layer's_highest_heavy_atom_Å": 2.1, "bader_charge_of_the_bound_molecule_e": -0.13, "notes": ["optB88-vdW's values are less sure, since the program warned of the bound precursor (density in vacuum).", "rev-vdW-DF2's values are less sure, since the program warned of the bound precursor (density in vacuum)."], "notes_on_the_results": {"doubts": ["The program warned of the electronic state or energy of the bound precursor (density in vacuum)."]}}, "reactions": [{"sort": "scission of its Ru–CO bond", "equation": "Ru(tmm)(CO)₃ → Ru(tmm)(CO)₂* + CO*"}, {"sort": "an attack at a lone pair of the inhibitor's N", "equation": "[C₂H₆N]* + Ru(tmm)(CO)₃ → [C₂H₆N]Ru(tmm)(CO)₂* + CO", "outcome": "DFT converged a saddle, which in the learned potential leads from the whole precursor to the products. On the way in between the inhibitors, the potential found no hump that lay above both its own top of the reaction and a level 1.1 eV under the gas.", "doubts": ["Some of these results are doubtful; see the notes after them."], "values": [{"quantity": "energy of the saddle, from the layer and the gas apart", "eV": {"r²SCAN+rVV10": 0.82, "optB88-vdW": 0.74, "rev-vdW-DF2": 1.05}, "agreement": "The slab's 3 methods with dispersion agree on the sign, and span 0.31 eV, or 38% of r²SCAN+rVV10's value."}, {"quantity": "barrier, from the bound precursor to the saddle", "eV": {"r²SCAN+rVV10": 1.59, "optB88-vdW": 1.59, "rev-vdW-DF2": 1.64}, "agreement": "The slab's 3 methods with dispersion span 0.05 eV, or 3% of r²SCAN+rVV10's value."}, {"quantity": "reaction energy with all the products on the surface, from the layer and the gas apart", "eV": {"r²SCAN+rVV10": 0.68, "optB88-vdW": 0.57, "rev-vdW-DF2": 0.83}, "agreement": "The slab's 3 methods with dispersion agree on the sign, and span 0.26 eV, or 38% of r²SCAN+rVV10's value."}, {"quantity": "reaction energy with its last product in the gas, from the layer and the gas apart", "eV": {"r²SCAN+rVV10": 1.68, "optB88-vdW": 1.54, "rev-vdW-DF2": 1.73}, "agreement": "The slab's 3 methods with dispersion agree on the sign, and span 0.19 eV, or 11% of r²SCAN+rVV10's value."}], "notes": ["optB88-vdW's values are less sure, since the program warned of the reaction's top and the surface without what leaves (density in vacuum).", "rev-vdW-DF2's values are less sure, since the program warned of the reaction's top, the products on the surface and the surface without what leaves (density in vacuum)."], "states": [{"state": "the reaction's top", "energy_eV": 0.82, "lengths_Å": {"Ru215–N180": 4.86, "Ru215–C226": 3.24}, "height_of_its_Ru_above_the_undisturbed_layer's_highest_heavy_atom_Å": 2.3, "bonded_neighbours_Å": {"N180": "C181 1.44, C179 1.44, Ti130 1.99", "Ru215": "C228 1.87, C230 1.87, C217 2.07, C219 2.16, C216 2.26, C218 2.26", "C226": "O227 1.16, Ti124 2.34"}, "bader_charges_e": {"N180": -1.17, "Ru215": 0.77, "C226": 0.82}, "moments_muB": {"cell": 0.75, "N180": 0.0, "Ru215": 0.17, "C226": 0.18}, "work_function_eV": 3.3, "dipole_e_Å": -0.78}, {"state": "the products on the surface", "energy_eV": 0.68, "lengths_Å": {"Ru215–N180": 2.29, "Ru215–C226": 5.4}, "height_of_its_Ru_above_the_undisturbed_layer's_highest_heavy_atom_Å": 2.1, "bonded_neighbours_Å": {"N180": "C181 1.45, C179 1.45, Ru215 2.29", "Ru215": "C230 1.85, C228 1.87, C217 2.08, C219 2.20, C218 2.27, C216 2.28, N180 2.29", "C226": "O227 1.14, Ti124 2.16"}, "bader_charges_e": {"N180": -1.07, "Ru215": 0.93, "C226": 0.94}, "work_function_eV": 3.51, "dipole_e_Å": -0.99}, {"state": "the surface without what leaves", "energy_eV": 1.68, "lengths_Å": {"Ru215–N180": 2.29}, "height_of_its_Ru_above_the_undisturbed_layer's_highest_heavy_atom_Å": 2.2, "bonded_neighbours_Å": {"N180": "C181 1.45, C179 1.46, Ru215 2.29", "Ru215": "C230 1.85, C228 1.87, C217 2.08, C219 2.20, C218 2.27, C216 2.28, N180 2.29"}, "bader_charges_e": {"N180": -1.07, "Ru215": 0.93}, "work_function_eV": 3.46, "dipole_e_Å": -0.94}], "notes_on_the_results": {"doubts": ["The program warned of the electronic state or energy of the reaction's top (density in vacuum).", "The program warned of the electronic state or energy of the products on the surface (density in vacuum).", "Bonds that the equation doesn't show have changed in the products on the surface (Ti130–N180 parted), and its energy includes that.", "The program warned of the electronic state or energy of the surface without what leaves (density in vacuum).", "Bonds that the equation doesn't show have changed in the surface without what leaves (Ti130–N180 parted), and its energy includes that."]}}], "not_searched": ["The clean face's reaction Ru(tmm)(CO)₃ → C₇H₅O₃Ru* + H*, by C–H scission, with the H going to the face's N wasn't searched here.", "The clean face's reaction Ru(tmm)(CO)₃ → RuC₇H₆O₃*, with new covalent bonds wasn't searched here."], "rates": {"celsius": [150, 250, 350], "gas_pressure_Pa": 10, "log10_collisions_with_a_site_per_second": [4.2, 4.2, 4.1], "the_whole_molecule": {"vibrations": "estimated", "entropy_of_adsorption_J_per_mol_K_at_250_C_and_1_bar": -182, "desorption": {"log10_prefactor_per_second_at_250_C": 17.4, "arrhenius_activation_energy_eV_at_250_C": {"r²SCAN+rVV10": 0.69, "rev-vdW-DF2": 0.52, "optB88-vdW": 0.78}, "log10_rate_constant_per_second": {"r²SCAN+rVV10": [9.2, 10.8, 11.8], "rev-vdW-DF2": [11.3, 12.5, "at once"], "optB88-vdW": [8.2, 10.0, 11.1], "spread": [3.1, 2.5, null]}}, "log10_share_of_sites_taken_if_it_did_not_react": {"r²SCAN+rVV10": [-5.0, -6.6, -7.7], "rev-vdW-DF2": [-7.1, -8.3, -9.1], "optB88-vdW": [-3.9, -5.8, -7.0], "spread": [3.2, 2.5, 2.1]}}, "reactions": [{"equation": "Ru(tmm)(CO)₃ → Ru(tmm)(CO)₂* + CO*"}, {"equation": "[C₂H₆N]* + Ru(tmm)(CO)₃ → [C₂H₆N]Ru(tmm)(CO)₂* + CO, where the inhibitor's group is in square brackets", "vibrations": "estimated", "over_its_transition_state_from_the_bound_molecule": {"log10_prefactor_per_second_at_250_C": 12.2, "arrhenius_activation_energy_eV_at_250_C": {"r²SCAN+rVV10": 1.57, "rev-vdW-DF2": 1.63, "optB88-vdW": 1.57}, "log10_rate_constant_per_second": {"r²SCAN+rVV10": [-6.5, -2.9, -0.5], "rev-vdW-DF2": [-7.1, -3.4, -0.9], "optB88-vdW": [-6.5, -2.9, -0.5], "spread": [0.6, 0.5, 0.4]}}, "log10_reverse_rate_constant_per_second": {"r²SCAN+rVV10": [11.6, 11.8, 12.0], "rev-vdW-DF2": [10.5, 11.0, 11.3], "optB88-vdW": [11.2, 11.5, 11.8], "spread": [1.1, 0.8, 0.7]}, "desorption_of_its_by_product": {"log10_prefactor_per_second_at_250_C": 15.6, "arrhenius_activation_energy_eV_at_250_C": {"r²SCAN+rVV10": 0.89, "rev-vdW-DF2": 0.8, "optB88-vdW": 0.87}, "log10_rate_constant_per_second": {"r²SCAN+rVV10": [4.9, 7.0, 8.3], "rev-vdW-DF2": [6.0, 7.9, 9.1], "optB88-vdW": [5.2, 7.2, 8.5], "spread": [1.1, 0.9, 0.8]}}, "log10_chance_that_a_colliding_molecule_reacts_before_it_leaves": {"r²SCAN+rVV10": [-22.3, -18.5, -16.0], "rev-vdW-DF2": [-22.9, -19.1, -16.4], "optB88-vdW": [-20.7, -17.3, -14.9], "spread": [2.2, 1.8, 1.5]}, "log10_rate_per_site_per_second_if_it_were_the_only_reaction": {"r²SCAN+rVV10": [-18.1, -14.4, -11.9], "rev-vdW-DF2": [-18.7, -14.9, -12.3], "optB88-vdW": [-16.5, -13.1, -10.8], "spread": [2.2, 1.8, 1.5]}}]}}, "on_the_layer_with_one_molecule_missing": {"the_layer_alone": {"room_above_the_roomiest_site_Å": 6.0, "work_function_eV": 2.55, "dipole_e_Å": -0.01}, "binding": {"doubts": ["Some of these results are doubtful; see the notes after them."], "value": {"quantity": "adsorption energy of the whole precursor, which is negative where it binds", "eV": {"r²SCAN+rVV10": -0.95, "optB88-vdW": -0.96, "rev-vdW-DF2": -0.72}, "agreement": "The slab's 3 methods with dispersion agree on the sign, and span 0.24 eV, or 25% of r²SCAN+rVV10's value."}, "held_by": "bonding of its O to the face's Ti", "shortest_distances_Å": {"its O to the face's Ti": 2.45}, "height_of_its_Ru_above_the_undisturbed_layer's_highest_heavy_atom_Å": 1.1, "bader_charge_of_the_bound_molecule_e": -0.17, "notes": ["optB88-vdW's values are less sure, since the program warned of the bound precursor (density in vacuum).", "rev-vdW-DF2's values are less sure, since the program warned of the bound precursor (density in vacuum)."], "notes_on_the_results": {"doubts": ["The program warned of the electronic state or energy of the bound precursor (density in vacuum)."]}}, "reactions": [{"sort": "scission of its Ru–CO bond", "equation": "Ru(tmm)(CO)₃ → Ru(tmm)(CO)₂* + CO*", "outcome": "Its products didn't keep their bonds as DFT relaxed them."}], "not_searched": ["No further reaction was searched, since in the learned potential the precursor reacts freely with the face itself."], "rates": {"celsius": [150, 250, 350], "gas_pressure_Pa": 10, "log10_collisions_with_a_site_per_second": [4.2, 4.2, 4.1], "the_whole_molecule": {"vibrations": "estimated", "entropy_of_adsorption_J_per_mol_K_at_250_C_and_1_bar": -180, "desorption": {"log10_prefactor_per_second_at_250_C": 17.4, "arrhenius_activation_energy_eV_at_250_C": {"r²SCAN+rVV10": 0.87, "rev-vdW-DF2": 0.64, "optB88-vdW": 0.89}, "log10_rate_constant_per_second": {"r²SCAN+rVV10": [6.9, 8.9, 10.3], "rev-vdW-DF2": [9.7, 11.2, 12.2], "optB88-vdW": [6.8, 8.8, 10.2], "spread": [2.9, 2.4, 2.0]}}, "log10_share_of_sites_taken_if_it_did_not_react": {"r²SCAN+rVV10": [-2.7, -4.8, -6.1], "rev-vdW-DF2": [-5.5, -7.0, -8.0], "optB88-vdW": [-2.6, -4.7, -6.1], "spread": [2.9, 2.3, 1.9]}}}, "notes_on_the_results": {"doubts": ["No reaction with lasting products was found, which doesn't show that there is none."]}}, "run_times": ["annealing of the layer with the learned potential PET-MAD and D3(BJ), 2 runs (187 to 214 atoms): 506 to 671 s each on 16 vCPUs (AMD EPYC).", "search for the precursor's poses on the layer with the learned potential PET-MAD and D3(BJ), 2 runs (204 to 231 atoms): 752 to 1,322 s each on 16 vCPUs (AMD EPYC, Intel Xeon).", "search for the precursor's reaction in the layer with the learned potential PET-MAD and D3(BJ), 3 runs (204 to 231 atoms): 3,727 to 4,975 s each on 16 vCPUs (AMD EPYC).", "r²SCAN+rVV10 relaxation of a molecule in the DFT code, with the learned potential PET-MAD choosing the steps, 2 runs (2 to 17 atoms): 14 to 42 s each on 8 vCPUs (AMD EPYC).", "r²SCAN+rVV10 single point of a molecule in the DFT code, with a search for lower electronic states, 2 runs (2 to 17 atoms): 18 to 45 s each on 8 vCPUs (AMD EPYC).", "r²SCAN+rVV10 relaxation, with the learned potential PET-MAD choosing the steps, 11 runs (187 to 231 atoms): 135 to 1,009 s each on 16 vCPUs (AMD EPYC, Intel Xeon).", "anneals by molecular dynamics, and relaxations with a learned potential, and not DFT, 7 runs (204 to 231 atoms): 103 to 188 s each on one shared H100.", "r²SCAN+rVV10 single point, with a search for lower electronic states, 9 runs (187 to 231 atoms): 876 to 4,074 s each on 16 vCPUs (AMD EPYC, Intel Xeon).", "r²SCAN+rVV10 search for a saddle in the DFT code, with the learned potential PET-MAD choosing the steps, 5 runs (204 to 231 atoms): 1,207 to 3,015 s each on 16 vCPUs (AMD EPYC, Intel Xeon).", "a run of the DFT code that needed more memory, 3 runs (204 to 231 atoms): 945 to 1,562 s each on 16 vCPUs (AMD EPYC).", "r²SCAN+rVV10 single point, with a search for lower electronic states, 3 runs (204 to 231 atoms): 493 to 742 s each on 32 vCPUs (AMD EPYC, Intel Xeon).", "rev-vdW-DF2 single point, with a search for lower electronic states, 11 runs (187 to 231 atoms): 324 to 3,738 s each on 16 vCPUs (AMD EPYC, Intel Xeon).", "optB88-vdW single point, with a search for lower electronic states, 11 runs (187 to 231 atoms): 427 to 2,077 s each on 16 vCPUs (AMD EPYC, Intel Xeon).", "rev-vdW-DF2 single point of a molecule in the DFT code, with a search for lower electronic states, 2 runs (2 to 17 atoms): 12 to 36 s each on 8 vCPUs (AMD EPYC).", "optB88-vdW single point of a molecule in the DFT code, with a search for lower electronic states, 2 runs (2 to 17 atoms): 10 to 38 s each on 8 vCPUs (AMD EPYC).", "rev-vdW-DF2 single point, with a search for lower electronic states (231 atoms): 1,533 s on 32 vCPUs (Intel Xeon).", "optB88-vdW single point, with a search for lower electronic states (231 atoms): 986 s on 32 vCPUs (Intel Xeon).", "r²SCAN+rVV10 held relaxation, with the learned potential PET-MAD choosing the steps (204 atoms): 710 s on 16 vCPUs (AMD EPYC)."]}